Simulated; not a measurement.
{"formula": "K4Ac3BiO8", "space_group": "R-3m", "property": "refractive index and optical absorption", "method": {"name": "r²SCAN by independent particles, moved to HSE06's gap, without excitons, local fields, phonons or spin–orbit coupling", "program": "dft", "known_error": "In our tests on 54 crystals with direct gaps over 1.2 eV, it missed the refractive index measured below the gap by 3% on average, while Abbe numbers were about a quarter too high, and absorption near the edge was often only half the measured."}, "notes": ["The onsets share the error of HSE06's gap. In our tests on 56 compounds of Tl, Pb or Bi, HSE06 without spin–orbit coupling missed the measured gap by 0.5 eV on average, and was usually too wide.", "Coordinates of k are in the reciprocal axes of the conventional cell.", "The remaining notes are on the crystal's structure and ground state.", "With spin–orbit coupling a gap in r²SCAN is usually too narrow, so it needn't be nearer the real one than the gap without."], "caution": "Some of these results are doubtful; see the notes after them.", "values": {"refractive_index_at_long_wavelengths": 1.95, "electronic_permittivity": 3.82, "refractive_index_at_589_nm": 2.01, "refractive_index_at_589_nm_by_polarisation": {"across c": 2.05, "along c": 1.92}, "birefringence_at_long_wavelengths": 0.116, "birefringence_at_589_nm": 0.131, "abbe_number": 23, "onset_of_direct_absorption_at_1_per_μm_eV": 4.57, "onset_above_band_gap_eV": 0.14, "onset_of_direct_absorption_at_10_per_μm_eV": 4.57, "direct_absorption_at_589_nm_per_μm": 0, "efficiency_of_an_ideal_solar_cell_0.5_μm_thick_by_direct_absorption_percent": 0.0}, "structure": {"cell": {"a": 7.564, "c": 18.799}, "sites": [["K", "3a", 0, 0, 0], ["K", "9e", 0.5, 0, 0], ["Bi", "3b", 0, 0, 0.5], ["Ac", "9d", 0.5, 0, 0.5], ["O", "6c", 0, 0, 0.2328], ["O", "18h", 0.1631, 0.8369, 0.5667]], "relaxed_in": "r²SCAN", "starting_structure": "a calculated one from the Alexandria database"}, "ground_state": {"method": "r²SCAN", "program": "dft", "energy_above_hull_meV_per_atom": 53, "magnetic_order": "none"}, "notes_on_the_results": {"notes": ["Every transition is moved up by 0.61 eV, which makes the least direct gap 4.57 eV, as in HSE06. The band gap in HSE06 is 4.43 eV, and without phonons nothing is absorbed between the two. The calculated cell is nearly 4 copies of a smaller one, whose bands it folds together, so the least direct gap here may be an indirect gap of that smaller cell.", "The transition across r²SCAN's least direct gap, at the zone-boundary point k = (0.5, 0, 0.5) in this cell's folded zone, is allowed: its Kane energy 2|p|²/m is 1.58 eV, as a mean over polarisations (1.7 across c and 1.4 along c). Another strong transition lies only 0.10 eV higher, and isn't counted.", "Up to 12 eV, the mean ε₂, smoothed by 0.1 eV, has peaks of 2.4 at 4.7 eV, 5.2 at 5.5 eV, 4.5 at 6.8 eV and 3.4 at 10.5 eV.", "Spin–orbit coupling, which is left out, narrows the band gap by 0.65 eV, and may move the onsets by as much.", "The remaining notes are on the crystal's structure and ground state.", "Without spin–orbit coupling, a wide gap in r²SCAN of an oxide of Bi is typically within about 10% of the measured edge of absorption."]}, "run_times": {"this_property": ["HSE06 single point with band energies (16 atoms, 16 k-points, bands at 4 k-points): 40 s on 16 vCPUs (Intel Xeon).", "r²SCAN single point with independent-particle optics, 2 runs (16 atoms, 4×4×4 k-mesh): 38 s (1 k-point for the optics, 69 empty bands) and 22 min (97 empty bands, k·p interpolation between the k-points) on 4 vCPUs (Intel Xeon).", "Together these used 1.7 vCPU-hours."]}}